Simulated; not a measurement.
{"formula": "AlSiP", "space_group": "R3m", "property": "relaxed structure and formation energy", "method": {"name": "r²SCAN", "program": "dft", "known_error": "On compounds other than oxides and halides in our tests, it missed measured formation enthalpies by 0.06 eV per atom and volumes by 1.6% on average. Its competing phases and elements may have used any of our builds. Put on one zero, their energies agreed within 0.13 meV per atom in nine of ten, but about one magnetic run in fifty ended in another state."}, "notes": ["A learned potential took the relaxation's first steps, and DFT finished it. No distortion of lower symmetry was looked for, except any that an order of spins or orbitals brings, so the crystal may be unstable against one.", "The hull is built from a list of measured and predicted phases of these elements, in the same method. Most of those were relaxed by a learned potential and then loosely by DFT, which in a few left the potential's cell as it was.", "A label such as Al1 counts that element's sites, in the structure's order.", "The formation energy is relative to fcc Al, diamond Si and black P (measured enthalpies usually start from red P or else from white P, which lies higher).", "Our list of phases has no other structure of this formula, so none was compared.", "The gap in r²SCAN is typically 20 to 30% too narrow, by our tests."], "structure": {"cell": {"a": 3.856, "c": 28.693}, "sites": [["Al", "3a", 0, 0, 0], ["Al", "3a", 0, 0, 0.4445], ["Si", "3a", 0, 0, 0.2194], ["Si", "3a", 0, 0, 0.9133], ["P", "3a", 0, 0, 0.1397], ["P", "3a", 0, 0, 0.3623]], "relaxed_in": "r²SCAN", "before_relaxation": {"source": "a calculated one from the Alexandria database", "space_group": "R3m", "cell": {"a": 3.875, "c": 28.803}, "sites": [["Al", "3a", 0, 0, 0], ["Al", "3a", 0, 0, 0.4445], ["Si", "3a", 0, 0, 0.2195], ["Si", "3a", 0, 0, 0.9134], ["P", "3a", 0, 0, 0.1397], ["P", "3a", 0, 0, 0.3622]]}}, "values": {"formation_energy_eV_per_atom": -0.436, "energy_above_hull_meV_per_atom": 61, "cohesive_energy_eV_per_atom": 4.32, "band_gap_eV": 1.38, "gap_is_direct": false, "least_direct_gap_eV": 2.25, "density_g_per_cm3": 2.32, "volume_Å3_per_atom": 20.53, "magnetic_order": "none", "dimensions_of_bonding": 3, "is_polar": true, "nearest_neighbours_Å": {"Si–P": 2.29, "Al–P": 2.36, "Si–Si": 2.36}, "neighbours": {"Al1": "3 P at 2.38 Å and 1 Si at 2.49 Å [AlP₃Si tetrahedron]", "Al2": "4 P (1 at 2.36 and 3 at 2.37 Å) [AlP₄ tetrahedron]", "Si1": "1 P at 2.29 Å and 3 Si at 2.36 Å", "Si2": "3 Si at 2.36 Å and 1 Al at 2.49 Å", "P1": "1 Si at 2.29 Å and 3 Al at 2.37 Å [PSiAl₃ tetrahedron]", "P2": "4 Al (1 at 2.36 and 3 at 2.38 Å) [PAl₄ tetrahedron]"}, "shortest_distances_of_other_pairs_Å": {"Al–Al": 3.86}, "lowest_mixture_of_other_formulas": [{"formula": "AlP", "space_group": "F-43m", "share_of_atoms": 0.667, "formation_energy_eV_per_atom": -0.746, "structure_is_from": "the Materials Project"}, {"formula": "Si", "share_of_atoms": 0.333}], "energy_above_that_mixture_meV_per_atom": 61}, "notes_on_the_results": {"notes": ["Through its 3 P, Al1 shares corners with 9 Al (Al–P–Al 108 to 110°). Through its 4 P, Al2 shares corners with 9 Al (Al–P–Al 109 to 110°). That count leaves out Si.", "No moments survive from a start with parallel spins.", "The band gap is indirect, from Γ to the zone-boundary point k = (0, 0.5, 1). The least direct gap lies at a point near k = (0, 0, 0.79). Here k is in the reciprocal axes of the conventional cell."]}, "run_times": {"relaxation_and_ground_state": ["The learned potential PET-MAD, first guess at the structure, which DFT may not use (6 atoms): 12 s on 4 vCPUs (Intel Xeon).", "r²SCAN single point, 2 runs (6 atoms): 10 s (100 k-points, spin-polarised) and 10 s (432 k-points) on 4 vCPUs.", "r²SCAN relaxation (6 atoms, 100 k-points, 5 steps): 5 s on 4 vCPUs (Intel Xeon 6975P-C).", "r²SCAN single point with band energies, 6 runs (6 atoms, 100 k-points): from 2 s (bands at 12 k-points) to 9 s (bands at 60 k-points) on 4 vCPUs, summing to 28 s.", "Together these used 4.3 vCPU-minutes."]}}